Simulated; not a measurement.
{"formula": "PaHI6", "space_group": "C2/m", "property": "relaxed structure and formation energy", "method": {"name": "r²SCAN+rVV10", "program": "dft", "known_error": "On molecular and organic crystals with hydrogen in our tests, none with a Hubbard U, it put 14 formation energies 0.1 eV per atom below their measured enthalpies, and made volumes 5% too small, on average. Its competing phases and elements may have used any of our builds. Put on one zero, their energies agreed within 0.13 meV per atom in nine of ten, but about one magnetic run in fifty ended in another state."}, "notes": ["The values with spin–orbit coupling rest on a further run, with no atom moved. All the others leave it out. With Pa to Cm we haven't tested the coupling's effect on the formation energy against measurement, and it can differ much between functionals and between programs.", "The hull is built from a list of measured and predicted phases of these elements, in the same method. Most of those were relaxed by a learned potential and then loosely by DFT, which in a few left the potential's cell as it was.", "In our tests the cohesive energies of Th to Cm missed by up to 1 eV per atom.", "A label such as I1 counts that element's sites, in the structure's order.", "The formation energy is relative to tetragonal Pa, H₂ molecules and solid I₂.", "Our list of phases has no other structure of this formula, so none was compared.", "Few compounds of Pa have been made, so a missing competing phase is likelier than usual.", "Protactinium has no stable isotope, so this crystal is radioactive.", "Where empty 5f levels set the gap, that in r²SCAN+rVV10 can be far narrower than a hybrid functional's, and we haven't tested it against measurement.", "With spin–orbit coupling a gap in r²SCAN+rVV10 is usually too narrow, so it needn't be nearer the real one than the gap without."], "structure": {"cell": {"a": 7.428, "b": 12.627, "c": 7.402, "beta": 112.91}, "sites": [["Pa", "2a", 0, 0, 0], ["H", "2c", 0, 0, 0.5], ["I", "4i", 0.2306, 0, 0.7363], ["I", "8j", 0.2534, 0.1619, 0.2471]], "relaxed_in": "r²SCAN+rVV10", "before_relaxation": {"source": "a calculated one from the Alexandria database", "space_group": "C2/m", "cell": {"a": 8.024, "b": 13.789, "c": 7.757, "beta": 113.42}, "sites": [["Pa", "2a", 0, 0, 0], ["H", "2c", 0, 0, 0.5], ["I", "4i", 0.2048, 0, 0.7375], ["I", "8j", 0.2443, 0.1485, 0.2306]]}}, "values": {"formation_energy_eV_per_atom": -0.757, "energy_above_hull_meV_per_atom": 17, "cohesive_energy_eV_per_atom": 3.0, "band_gap_eV": 1.28, "gap_is_direct": false, "least_direct_gap_eV": 1.29, "density_g_per_cm3": 5.16, "volume_Å3_per_atom": 39.96, "magnetic_order": "none", "formation_energy_with_spin_orbit_eV_per_atom": -0.763, "band_gap_with_spin_orbit_eV": 1.12, "least_direct_gap_with_spin_orbit_eV": 1.14, "dimensions_of_bonding": 1, "is_polar": false, "nearest_neighbours_Å": {"H–I": 1.91, "Pa–I": 2.9}, "neighbours": {"Pa": "6 I (4 at 2.90 and 2 at 3.06 Å) [PaI₆ octahedron]", "H": "2 I at 1.91 Å (180° apart)", "I1": "1 H at 1.91 Å and 1 Pa at 3.06 Å", "I2": "1 Pa at 2.90 Å"}, "lowest_mixture_of_other_formulas": [{"formula": "PaI5", "space_group": "P-1", "share_of_atoms": 0.75, "formation_energy_eV_per_atom": -1.032, "structure_is_by_analogy": true}, {"formula": "H2", "space_group": "I4/mmm", "share_of_atoms": 0.125, "formation_energy_eV_per_atom": -0.004, "structure_is_from": "the Materials Project"}, {"formula": "I2", "share_of_atoms": 0.125}], "energy_above_that_mixture_meV_per_atom": 17}, "notes_on_the_results": {"notes": ["DFT reaches this structure both by itself and after a learned potential has taken the relaxation's first steps. No distortion of lower symmetry was looked for, except any that an order of spins or orbitals brings, so the crystal may be unstable against one.", "The strongest bonds, judged by their lengths, form chains, and the shortest contact between those is I–I at 4.09 Å.", "No moments survive from a start with parallel spins.", "The band gap is indirect, from the zone-boundary point k = (0, 1, 0) to the zone-boundary point k = (0, 1, 0.5). The least direct gap lies at the zone-boundary point k = (0, 1, 0). Here k is in the reciprocal axes of the conventional cell."]}, "run_times": {"relaxation_and_ground_state": ["The learned potential PET-MAD, first guess at the structure, which DFT may not use (8 atoms): 16 s on 4 vCPUs (Intel Xeon).", "r²SCAN+rVV10 single point, 3 runs (8 atoms, 3×3×3 k-mesh): from 11 s to 22 s (spin-polarised) on 4 vCPUs (Intel Xeon), summing to 52 s.", "r²SCAN+rVV10 relaxation, 3 runs (8 atoms): from 23 s (20 k-points, 5 steps) to 31 s (3×3×3 k-mesh, 8 steps) on 4 vCPUs (Intel Xeon), summing to 77 s.", "r²SCAN+rVV10 relaxation (8 atoms, 5×5×5 k-mesh, 4 steps): 18 s on 16 vCPUs (Intel Xeon).", "r²SCAN+rVV10 single point with band energies (8 atoms, 36 k-points, bands at 78 k-points): 11 s on 16 vCPUs (Intel Xeon).", "r²SCAN+rVV10 single point with band energies (8 atoms, 36 k-points, bands at 29 k-points): 20 s on 4 vCPUs (Intel Xeon).", "r²SCAN+rVV10+SOC single point with band energies, 2 runs (8 atoms, 3×3×3 k-mesh): 8 s (bands at 10 k-points) and 12 s (with a search for the band edges over many further k-points) on 16 vCPUs (AMD EPYC).", "Together these used 24 vCPU-minutes."]}}